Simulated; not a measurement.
{"material": "amorphous Zn₀.₈Ta₀.₂O₁.₃ on InSb", "family": "amorphous insulators on silicon, germanium and other cubic channels", "design": {"channel": "InSb", "host": "Zn", "guest": "Ta", "share": 0.2, "nitrogen": 0}, "what": "band alignment of amorphous Zn₀.₈Ta₀.₂O₁.₃ and InSb(001), as the mean of 10 stacks", "method": "A stack is periodic, with two abrupt interfaces on InSb(001), and has no native oxide, interlayer, hydrogen or fixed charge. Both of the channel's faces end in In. The insulator has just enough extra anions to take the electrons of the faces' cut bonds. The insulator was melted and quenched between the faces by the learned potential PET-MAD, with every mass set to 25 u, under restraints that keep the channel whole, its back bonds free of anions, the anions apart and the film unpolarised. Then r²SCAN relaxed it for up to about eight steps at one k-point, with the channel's inner planes held, and lined up the two sides by the potentials at their atoms. The insulator's edges are medians over 6 cells of the glass alone, which PET-MAD quenched and r²SCAN relaxed. They are from PBE0 with 1/ε∞ of exact exchange, in one snapshot of PET-MAD's zero-point and 300 K vibrations. The channel's edges are HSE06's at r²SCAN's lattice, with the valence edge raised as spin–orbit coupling raises r²SCAN's. The code is our DFT code, but for the channel's lattice and spin–orbit shift and the glass's ε∞, which are VASP's. The optical permittivity is from r²SCAN in VASP.", "check_against_measurements": {"summary": "This method failed its check, against internal photoemission from one group on 12 channels and photoemission from seven groups on silicon. Between channels, a change in the insulator's conduction edge over the channel's valence edge was 0.68 eV off (root mean square), where 0.5 was allowed and predicting no change gives 0.70. A change of insulator was 0.69 eV off for electrons, against 0.64, and 0.87 for holes, against 0.92. Without silica, both were about twice as far off as predicting no change. Against internal photoemission, the conduction edges of insulators other than silica lay 0.5 eV too low on silicon, on average, and 0.5 eV too high on germanium. Barriers for holes were 0.7 eV too high on average, and Al₂O₃'s and HfO₂'s on silicon 0.9 to 2.3 eV too high. Nine of the alloy channels weren't compared, SiGe among them. The channel's gap, which the barrier for electrons subtracts, is unchecked, as are the density, the permittivity and the bonds.", "properties": {}}, "caveats": ["The potential feels no long-range field, and it sets where the ions near the interface end up, and so the interface's dipole. Melting eight pairs again in r²SCAN moved their mean barriers by up to 0.7 eV, and the standard errors leave that out.", "A stack has a gap if r²SCAN gives it over 0.3 eV at its one k-point. The others are averaged in, and the mean is unsound if they are the majority.", "By our own rule, a cell is partly crystallised if its cations' strongest Bragg peak is over half a perfect crystal's. Glassy ones have 0.15 to 0.4 of it, and some lie between.", "The hybrid's gaps of these glasses can miss those of real films by about 2 eV either way. Silica's is 9.9 eV against a measured 8.9 (Afanas'ev and Stesmans, 2000)."], "caution": "Some of these results are doubtful; see the notes after them.", "percent_of_stacks_with_a_gap": 100.0, "channel_gap_ev": 0.017, "values": {"electron_barrier_ev": 1.442, "hole_barrier_ev": 2.807, "insulator_gap_ev": 4.266, "density_g_cm3": 6.205, "optical_permittivity": 3.961}, "standard_errors_of_sampling": {"electron_barrier_ev": 0.072, "hole_barrier_ev": 0.073, "insulator_gap_ev": 0.038, "density_g_cm3": 0.057, "optical_permittivity": 0.039}, "standard_deviation_between_stacks_ev": 0.214, "with_the_glass_edges_from": {"r2scan": {"electron_barrier_ev": 0.765, "hole_barrier_ev": 1.632}, "hse06": {"electron_barrier_ev": 1.166, "hole_barrier_ev": 2.466}, "dielectric_dependent_pbe0_at_rest": {"electron_barrier_ev": 1.52, "hole_barrier_ev": 2.883}}, "partly_crystallised_but_counted_with_the_rest": {"stacks": "0 of 10", "cells_of_the_glass": "0 of 6"}, "definitions": "The barrier for holes is the channel's valence edge less the insulator's, and that for electrons is the insulator's conduction edge less the channel's. By our own rule, the glass's valence edge passes over one filled level for every 20 anions, which in oxides usually puts it 0.2 to 0.7 eV under the highest, and with nitrogen can put it further. Its conduction edge passes over up to as many empty levels that are spread over fewer than ten atoms.", "notes_on_the_results": {"caveats": ["The channel has next to no gap in this calculation, and any that the real one has would lower the barrier for electrons."]}, "run_times": ["r²SCAN and HSE06 on the channel's crystal in our DFT code (8 atoms): 59 s on 16 vCPUs (AMD EPYC).", "melt, quench and vibrations of the glass with PET-MAD, 6 runs (115 atoms): 2,824 to 3,117 s each on 4 vCPUs (AMD EPYC).", "r²SCAN relaxation of the glass in our DFT code, 6 runs (115 atoms): 147 to 1,244 s each on 16 vCPUs (AMD EPYC, Intel Xeon).", "levels of the glass in our DFT code, once with HSE06 and twice with dielectric-dependent PBE0, 6 runs (115 atoms): 307 to 850 s each on 16 vCPUs (AMD EPYC, Intel Xeon).", "melt and quench of the insulator on the channel with PET-MAD, 10 runs (307 atoms): 701 to 1,965 s each on 16 vCPUs (AMD EPYC, Intel Xeon).", "r²SCAN relaxation of the stack in our DFT code, 10 runs (307 atoms): 619 to 1,756 s each on 16 vCPUs (AMD EPYC, Intel Xeon)."]}